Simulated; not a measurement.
{"formula": "SiC", "space_group": "R3m", "property": "point defect", "of": {"defect": "Al on C's site", "site": ["C", "3a", 0, 0, 0.2395]}, "method": {"name": "HSE06 supercell at one k-point, with the atoms held where r²SCAN left them after a search in PBEsol, and corrected for its size", "program": "VASP 6.6.1, with our DFT code for the band gap and the permittivities, and pydefect 0.10.1 for the correction"}, "notes": ["The remaining notes are on the crystal's structure and ground state.", "The gap in r²SCAN is typically 20 to 30% too narrow, by our tests."], "caution": "Some of these results are doubtful; see the notes after them.", "structure": {"cell": {"a": 3.079, "c": 60.41}, "sites": [["Si", "3a", 0, 0, 0], ["Si", "3a", 0, 0, 0.0834], ["Si", "3a", 0, 0, 0.2083], ["Si", "3a", 0, 0, 0.2917], ["Si", "3a", 0, 0, 0.4584], ["Si", "3a", 0, 0, 0.5833], ["Si", "3a", 0, 0, 0.7084], ["Si", "3a", 0, 0, 0.8333], ["C", "3a", 0, 0, 0.0312], ["C", "3a", 0, 0, 0.1146], ["C", "3a", 0, 0, 0.2395], ["C", "3a", 0, 0, 0.3229], ["C", "3a", 0, 0, 0.4896], ["C", "3a", 0, 0, 0.6147], ["C", "3a", 0, 0, 0.7397], ["C", "3a", 0, 0, 0.8646]], "relaxed_in": "r²SCAN", "starting_structure": "a measured one from the Crystallography Open Database"}, "values": {"host_band_gap_eV": 2.61, "stable_charges": [3, 2, 1, 0, -1], "further_charges_may_be_stable": true, "transition_levels": [{"charges": "+3/+2", "above_valence_band_eV": 0.77, "below_conduction_band_eV": 1.84}, {"charges": "+2/+1", "above_valence_band_eV": 0.78, "below_conduction_band_eV": 1.82}, {"charges": "+1/0", "above_valence_band_eV": 1.27, "below_conduction_band_eV": 1.34}, {"charges": "0/-1", "above_valence_band_eV": 2.16, "below_conduction_band_eV": 0.45}]}, "measured": ["Measured on SiC (6H, P63mc): defect level above the valence band 0.27 eV (for Al, acceptor, Al concentration 1e18 cm-3).", "Measured on SiC (phase not stated): defect level above the valence band 0.201 eV (for Al, acceptor, cubic site).", "Measured on SiC (phase not stated): defect level above the valence band 260 meV (for Al, acceptor).", "Measured on SiC (4H, P63mc): defect level above the valence band 0.2 eV (for Al, acceptor).", "Measured on SiC (phase not stated, 4-layer polytype): defect level above the valence band 200 meV (for Al, acceptor, approximate, same for the 3C, 4H and 6H polytypes, Hall effect).", "Measured on SiC (6H, P63mc): defect level above the valence band 200 meV, or 0.2 eV (for Al, acceptor, shallowest level)."], "ground_state": {"method": "r²SCAN", "program": "our DFT code", "energy_above_hull_meV_per_atom": 0, "magnetic_order": "none"}, "notes_on_the_results": {"notes": ["Charges from +3 to −1 were calculated, in a supercell of 144 atoms whose images lie 9.2 Å apart. There, at one mean-value k-point, away from Γ, VASP relaxed 20 defect structures with PBEsol, and then, with r²SCAN, the best at each charge that the defect held. A relaxation stops, often at its first step in the second functional, once it is predicted to gain under 4 meV more in the first or 8 meV in the second, and that gain is counted. One that runs out of steps may have up to 50 meV left. The size correction (after Kumagai and Oba) uses a static permittivity of 9.8 to 10.1 by axis. Of three sites it is on the one that is lowest at a charge of −1, by 0.01 and 0.06 eV in PBEsol. Its other charges were started only there, and on another site its levels may differ. Of the eight sites that C has, only three were calculated.", "VASP then ran HSE06 on five of the defect's structures and on the perfect cell, with the atoms held. Those are the states that were stable in r²SCAN or might become so, and the hybrid hasn't tested any other charge. The valence-band top is the perfect cell's highest level, moved by r²SCAN's step from its k-point to the true top, and the gap of 2.6 eV is HSE06's by our DFT code.", "As the Fermi level rises through the gap, the defect's charge goes from +3 to +2, then +1, then 0, then −1. (+3/+2) lies 0.77 eV above the valence-band top and 1.84 eV below the conduction-band bottom. (+2/+1) lies 0.78 eV above the valence-band top and 1.82 eV below the conduction-band bottom. (+1/0) lies 1.27 eV above the valence-band top and 1.34 eV below the conduction-band bottom. (0/−1) lies 2.16 eV above the valence-band top and 0.45 eV below the conduction-band bottom.", "Counting from the valence-band top, the study from r²SCAN's energies, in the same gap, has (+3/+2) at 0.82 eV; (+2/+1) at 0.92 eV; (+1/0) at 1.39 eV; (0/−1) at 2.25 eV.", "At a charge of −1, it has 4 Si at 2.17 Å, where C had 4 Si at 1.89 Å. At a charge of 0, with one unpaired electron and 77% of the atoms' spin on two Si, one Al and two C, it has 4 Si at 2.18 to 2.23 Å, where C had 4 Si at 1.89 Å. At a charge of +1, with two unpaired electrons and 43% of the atoms' spin on one Al and two Si, it has 4 Si at 2.20 to 2.25 Å, where C had 4 Si at 1.89 Å. At a charge of +2, with one unpaired electron and 51% of the atoms' spin on one Si, one Al and one C, it has 4 Si at 2.19 to 2.35 Å, where C had 4 Si at 1.89 Å. At a charge of +3, it has 3 C at 2.05 to 2.10 Å and 3 Si at 2.21 to 2.34 Å, where C had 4 Si at 1.89 Å (of which 1 Si is now 3.41 Å away), and lies 1.4 Å off the site.", "No charge more positive than +3 was calculated, though it may reach one, so a level may be missing. Each charge's spin was chosen at a k-point that splits degenerate levels, and in PBEsol unless another came close there, so a higher one may be the true one. Only the nearest neighbours are listed, so longer bonds may be left out.", "In r²SCAN another spin lay about as low at a charge of +2 and +1. The hybrid wasn't run with that spin, so such a charge may be more stable than it seems here.", "The charge +2 is stable by only 0.01 eV, which is within this method's error, so it may not be stable at all. HSE06 often makes so wide a gap too narrow, by a few tenths of an eV or, in the widest, by over 2 eV, so levels may lie further from one edge or both than is given, and one just inside the true gap may be missed."], "on_the_method": {"known_error": "Only two deep acceptors' levels were checked, which were 0.06 and 0.13 eV deeper than measured."}}, "run_times": {"this_property": ["Our DFT code, r²SCAN single point (16 atoms, 64 k-points): 6 s on 4 vCPUs (Intel Xeon 6975P-C).", "Our DFT code, HSE06 single point with band energies (16 atoms, 64 k-points, bands at 1 k-point): 32 s on 16 vCPUs (Intel Xeon).", "Our DFT code, r²SCAN single point with band energies (16 atoms, 121 k-points, bands at 4 k-points): 5 s on 4 vCPUs (AMD EPYC 9R45).", "Our DFT code, r²SCAN DFPT Γ-point phonons, permittivity and Born charges with their ground state (16 atoms, 64 k-points, further k-points of its own for the field's response): 25 s on 16 vCPUs (AMD EPYC).", "pydefect, finite-size charge corrections, 28 runs: 2 to 4 s each on 4 vCPUs (AMD EPYC), summing to 82 s.", "Its runs, timed or not, include those on the perfect crystal, and the semilocal search for the defect's structures."]}}